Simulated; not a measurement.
{"series": "Capture at the levels of F_i in crystalline InGaZnO₄, with Ga and Zn ordered in rows", "what_changes": "the charge", "about": "These values are gathered from the members' own records, and the series may have further members that aren't given here. A pair of members is compared in the methods that have both. The methods disagree on it if two put it in opposite orders, each by more than any stated margin, and it's otherwise too close to tell if one is within that margin. Signs are counted likewise. A percentage is null where the mean size is within the margin. Agreement between methods doesn't show that they're right.", "quantities": [{"quantity": "the level above the valence band, in eV", "methods_and_checks": ["DFT, in supercells of 120 to 224 sites, with the screened hybrid HSE06, r²SCAN with 1/ε∞ of exact exchange (DD-r²SCAN), the middle-range hybrid HISS and plain r²SCAN. Each has its own band edges and its own curves, along the line between the two charges' minima. A small v is a vacancy. HSE06's levels passed their lab check, missing 55 measured ones, mostly in Si, Ge and GaN, by 0.13 eV on average (10% of the gap), while HISS's and r²SCAN's failed it. HSE06's differences within a host missed by 0.14 eV, nearly their own mean size, its only three in oxides were about 0.4 eV too shallow, and no gate oxide or silicon nitride was checked."], "members": [{"member": "(+2/+1)", "note": "Its own record has further notes. It's outside the gap in r²SCAN. The search for starts, in HSE06 or r²SCAN, met a state well under its own lowest F_i(+1), at this charge or another, in which the host had rearranged further or another defect had formed. That state wasn't taken as a start.", "HSE06": 0.09, "DD-r²SCAN": 0.66, "HISS": 0.53}, {"member": "(+1/0)", "note": "Its own record has further notes. It's outside the gap in r²SCAN. The search for starts, in HSE06 or r²SCAN, met a state well under its own lowest F_i(+1), at this charge or another, in which the host had rearranged further or another defect had formed. That state wasn't taken as a start.", "HSE06": 0.47}, {"member": "(0/-1)", "note": "Its own record has further notes.", "HSE06": 0.93, "DD-r²SCAN": 1.55, "HISS": 1.43, "r²SCAN": 0.14}], "agreement": {"margin": 0.03, "all methods": {"on_each_member's_sign": {"disagree": 0}, "on_each_pair's_order": {"disagree": 0}}, "DD-r²SCAN against HSE06": {"on_each_member's_sign": {"disagree": 0}, "on_each_pair's_order": {"disagree": 0}, "mean_difference": 0.595, "mean_absolute_difference_as_percent_of_the_mean_size": 116.7, "mean_absolute_difference_in_changes_between_members_as_percent_of_their_mean_size": 6.0}, "HISS against HSE06": {"on_each_member's_sign": {"disagree": 0}, "on_each_pair's_order": {"disagree": 0}, "mean_difference": 0.47, "mean_absolute_difference_as_percent_of_the_mean_size": 92.2, "mean_absolute_difference_in_changes_between_members_as_percent_of_their_mean_size": 7.1}}}, {"quantity": "the mean of the two charges' relaxation energies, in eV", "methods_and_checks": ["DFT, in supercells of 120 to 224 sites, with the screened hybrid HSE06, r²SCAN with 1/ε∞ of exact exchange (DD-r²SCAN), the middle-range hybrid HISS and plain r²SCAN. Each has its own band edges and its own curves, along the line between the two charges' minima. A small v is a vacancy. These missed their lab check: 20 in HSE06, mostly in GaN, were too large by 0.17 eV on average (53% of their mean), as an offset and not a factor, though changes within a host were good to 28%."], "members": [{"member": "(+2/+1)", "note": "Its own record has further notes. HSE06's, DD-r²SCAN's and HISS's rest on an extended curve.", "HSE06": 1.06, "DD-r²SCAN": 1.3, "HISS": 1.41}, {"member": "(+1/0)", "note": "Its own record has further notes. HSE06's rests on an extended curve.", "HSE06": 1.25}, {"member": "(0/-1)", "note": "Its own record has further notes. r²SCAN's rests on an extended curve.", "HSE06": 1.41, "DD-r²SCAN": 1.57, "HISS": 1.77}]}, {"quantity": "the classical barrier to capturing an electron, in eV, where the level is in the gap and the curves give one under 2.5", "methods_and_checks": ["DFT, in supercells of 120 to 224 sites, with the screened hybrid HSE06, r²SCAN with 1/ε∞ of exact exchange (DD-r²SCAN), the middle-range hybrid HISS and plain r²SCAN. Each has its own band edges and its own curves, along the line between the two charges' minima. A small v is a vacancy. These missed their lab check: half of 16 in HSE06 were 0.12 to 2.3 eV where the measured activation energy is under 0.09, so a high one doesn't show that the real capture is slow."], "members": [{"member": "(+2/+1)", "note": "Its own record has further notes. HSE06's, DD-r²SCAN's and HISS's rest on an extended curve."}, {"member": "(+1/0)", "note": "Its own record has further notes. HSE06's rests on an extended curve."}, {"member": "(0/-1)", "note": "Its own record has further notes.", "HSE06": 0.01, "DD-r²SCAN": 0.04, "HISS": 0.04, "r²SCAN": 0.0}]}, {"quantity": "the classical barrier to capturing a hole, in eV, where the level is in the gap and the curves give one under 2.5", "methods_and_checks": ["DFT, in supercells of 120 to 224 sites, with the screened hybrid HSE06, r²SCAN with 1/ε∞ of exact exchange (DD-r²SCAN), the middle-range hybrid HISS and plain r²SCAN. Each has its own band edges and its own curves, along the line between the two charges' minima. A small v is a vacancy. These missed their lab check: half of 16 in HSE06 were 0.12 to 2.3 eV where the measured activation energy is under 0.09, so a high one doesn't show that the real capture is slow."], "members": [{"member": "(+2/+1)", "note": "Its own record has further notes. DD-r²SCAN's rests on an extended curve.", "DD-r²SCAN": 0.06}, {"member": "(+1/0)", "note": "Its own record has further notes."}, {"member": "(0/-1)", "note": "Its own record has further notes. HSE06's and DD-r²SCAN's rest on an extended curve.", "HSE06": 0.04, "DD-r²SCAN": 0.0, "HISS": 0.0}]}]}